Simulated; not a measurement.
{"series": "Ions by the loss of Ph from PPhX2, in the gas", "what_changes": "the ligand X", "about": "These values are gathered from the members' own records, and the series may have further members that aren't given here. A pair of members is compared in the methods that have both. The methods disagree on it if two put it in opposite orders, each by more than any stated margin, and it's otherwise too close to tell if one is within that margin. Signs are counted likewise. A percentage is null where the mean size is within the margin. Agreement between methods doesn't show that they're right.", "quantities": [{"quantity": "the threshold at 0 K of dissociative attachment, with the electron on what is lost, in eV", "methods_and_checks": ["A threshold is the least energy that an electron has to bring for the parts at rest, with no barrier or resonance calculated, and a negative one means that the step gives out energy. Single points in PySCF, in a triple-zeta basis with diffuse functions (quadruple zeta for CCSD(T)), on ωB97X-D3(BJ) structures, with a shared spin–orbit shift and, unless the value is vertical, zero-point energy. A member may never have been made. Each ion has the lowest form that any start reached. Other isomers weren't searched for, and may lie lower. Thresholds of attachment aren't checked against measurements."], "members": [{"member": "e⁻ + PH2Ph → PH2 + Ph⁻ (X = H)", "ωB97M-V": 2.42, "PBE0-D3(BJ)": 2.49, "r²SCAN-D4": 2.34, "B2GP-PLYP-D3(BJ)": 2.44, "CCSD(T)": 2.39}, {"member": "e⁻ + PMe2Ph → PMe2 + Ph⁻ (X = Me)", "ωB97M-V": 2.49, "PBE0-D3(BJ)": 2.55, "r²SCAN-D4": 2.42, "B2GP-PLYP-D3(BJ)": 2.53, "CCSD(T)": 2.5}, {"member": "e⁻ + PPhCl2 → PCl2 + Ph⁻ (X = Cl)", "ωB97M-V": 2.33, "PBE0-D3(BJ)": 2.38, "r²SCAN-D4": 2.25, "B2GP-PLYP-D3(BJ)": 2.39, "CCSD(T)": 2.34}], "agreement": {"margin": 0.05, "all methods": {"on_each_member's_sign": {"agree": 3, "disagree": 0}, "on_each_pair's_order": {"agree": 2, "disagree": 0, "too_close_to_tell": 1}}, "PBE0-D3(BJ) against ωB97M-V": {"on_each_member's_sign": {"agree": 3, "disagree": 0}, "on_each_pair's_order": {"agree": 3, "disagree": 0}, "mean_difference": 0.06, "mean_absolute_difference_as_percent_of_the_mean_size": 2.5, "mean_absolute_difference_in_changes_between_members_as_percent_of_their_mean_size": 12.5}, "r²SCAN-D4 against ωB97M-V": {"on_each_member's_sign": {"agree": 3, "disagree": 0}, "on_each_pair's_order": {"agree": 3, "disagree": 0}, "mean_difference": -0.0767, "mean_absolute_difference_as_percent_of_the_mean_size": 3.2, "mean_absolute_difference_in_changes_between_members_as_percent_of_their_mean_size": 6.2}, "B2GP-PLYP-D3(BJ) against ωB97M-V": {"on_each_member's_sign": {"agree": 3, "disagree": 0}, "on_each_pair's_order": {"agree": 2, "disagree": 0, "too_close_to_tell": 1}, "mean_difference": 0.04, "mean_absolute_difference_as_percent_of_the_mean_size": 1.7, "mean_absolute_difference_in_changes_between_members_as_percent_of_their_mean_size": 25.0}, "CCSD(T) against ωB97M-V": {"on_each_member's_sign": {"agree": 3, "disagree": 0}, "on_each_pair's_order": {"agree": 2, "disagree": 0, "too_close_to_tell": 1}, "mean_difference": -0.00333, "mean_absolute_difference_as_percent_of_the_mean_size": 0.7, "mean_absolute_difference_in_changes_between_members_as_percent_of_their_mean_size": 25.0}}}, {"quantity": "the threshold at 0 K of dissociative ionisation, in eV", "methods_and_checks": ["A threshold is the least energy that an electron has to bring for the parts at rest, with no barrier or resonance calculated, and a negative one means that the step gives out energy. Single points in PySCF, in a triple-zeta basis with diffuse functions (quadruple zeta for CCSD(T)), on ωB97X-D3(BJ) structures, with a shared spin–orbit shift and, unless the value is vertical, zero-point energy. A member may never have been made. Each ion has the lowest form that any start reached. Other isomers weren't searched for, and may lie lower. The check that follows covers only the members that are marked as within it. On 16 measured thresholds of dissociative ionisation (of halomethanes, three hydrides and three carbonyls), ωB97M-V is off by a mean of 0.25 eV (2.1%), which passes the limit of 3% that was set beforehand, as do its trends."], "members": [{"member": "e⁻ + PH2Ph → PH2⁺ + Ph + 2 e⁻ (X = H)", "ωB97M-V": 13.22, "PBE0-D3(BJ)": 13.4, "r²SCAN-D4": 13.36, "B2GP-PLYP-D3(BJ)": 13.29, "CCSD(T)": 13.29}, {"member": "e⁻ + PMe2Ph → PMe2⁺ + Ph + 2 e⁻ (X = Me)", "ωB97M-V": 11.38, "PBE0-D3(BJ)": 11.44, "r²SCAN-D4": 11.31, "B2GP-PLYP-D3(BJ)": 11.51, "CCSD(T)": 11.57}, {"member": "e⁻ + PPhCl2 → PCl2⁺ + Ph + 2 e⁻ (X = Cl)", "ωB97M-V": 11.95, "PBE0-D3(BJ)": 12.0, "r²SCAN-D4": 11.79, "B2GP-PLYP-D3(BJ)": 12.05, "CCSD(T)": 12.05}], "agreement": {"margin": 0.05, "all methods": {"on_each_member's_sign": {"agree": 3, "disagree": 0}, "on_each_pair's_order": {"agree": 3, "disagree": 0}}, "PBE0-D3(BJ) against ωB97M-V": {"on_each_member's_sign": {"agree": 3, "disagree": 0}, "on_each_pair's_order": {"agree": 3, "disagree": 0}, "mean_difference": 0.0967, "mean_absolute_difference_as_percent_of_the_mean_size": 0.8, "mean_absolute_difference_in_changes_between_members_as_percent_of_their_mean_size": 7.1}, "r²SCAN-D4 against ωB97M-V": {"on_each_member's_sign": {"agree": 3, "disagree": 0}, "on_each_pair's_order": {"agree": 3, "disagree": 0}, "mean_difference": -0.03, "mean_absolute_difference_as_percent_of_the_mean_size": 1.0, "mean_absolute_difference_in_changes_between_members_as_percent_of_their_mean_size": 16.3}, "B2GP-PLYP-D3(BJ) against ωB97M-V": {"on_each_member's_sign": {"agree": 3, "disagree": 0}, "on_each_pair's_order": {"agree": 3, "disagree": 0}, "mean_difference": 0.1, "mean_absolute_difference_as_percent_of_the_mean_size": 0.8, "mean_absolute_difference_in_changes_between_members_as_percent_of_their_mean_size": 3.3}, "CCSD(T) against ωB97M-V": {"on_each_member's_sign": {"agree": 3, "disagree": 0}, "on_each_pair's_order": {"agree": 3, "disagree": 0}, "mean_difference": 0.12, "mean_absolute_difference_as_percent_of_the_mean_size": 1.0, "mean_absolute_difference_in_changes_between_members_as_percent_of_their_mean_size": 6.5}}}, {"quantity": "the threshold at 0 K of dissociative attachment, with the electron on what remains, in eV", "methods_and_checks": ["A threshold is the least energy that an electron has to bring for the parts at rest, with no barrier or resonance calculated, and a negative one means that the step gives out energy. Single points in PySCF, in a triple-zeta basis with diffuse functions (quadruple zeta for CCSD(T)), on ωB97X-D3(BJ) structures, with a shared spin–orbit shift and, unless the value is vertical, zero-point energy. A member may never have been made. Each ion has the lowest form that any start reached. Other isomers weren't searched for, and may lie lower. Thresholds of attachment aren't checked against measurements."], "members": [{"member": "e⁻ + PH2Ph → PH2⁻ + Ph (X = H)", "ωB97M-V": 2.31, "PBE0-D3(BJ)": 2.27, "r²SCAN-D4": 2.07, "B2GP-PLYP-D3(BJ)": 2.39, "CCSD(T)": 2.29}, {"member": "e⁻ + PMe2Ph → PMe2⁻ + Ph (X = Me)", "ωB97M-V": 3.01, "PBE0-D3(BJ)": 2.99, "r²SCAN-D4": 2.82, "B2GP-PLYP-D3(BJ)": 3.08, "CCSD(T)": 2.99}, {"member": "e⁻ + PPhCl2 → PCl2⁻ + Ph (X = Cl)", "ωB97M-V": 1.83, "PBE0-D3(BJ)": 1.82, "r²SCAN-D4": 1.69, "B2GP-PLYP-D3(BJ)": 1.92, "CCSD(T)": 1.83}], "agreement": {"margin": 0.05, "all methods": {"on_each_member's_sign": {"agree": 3, "disagree": 0}, "on_each_pair's_order": {"agree": 3, "disagree": 0}}, "PBE0-D3(BJ) against ωB97M-V": {"on_each_member's_sign": {"agree": 3, "disagree": 0}, "on_each_pair's_order": {"agree": 3, "disagree": 0}, "mean_difference": -0.0233, "mean_absolute_difference_as_percent_of_the_mean_size": 1.0, "mean_absolute_difference_in_changes_between_members_as_percent_of_their_mean_size": 2.5}, "r²SCAN-D4 against ωB97M-V": {"on_each_member's_sign": {"agree": 3, "disagree": 0}, "on_each_pair's_order": {"agree": 3, "disagree": 0}, "mean_difference": -0.19, "mean_absolute_difference_as_percent_of_the_mean_size": 8.0, "mean_absolute_difference_in_changes_between_members_as_percent_of_their_mean_size": 8.5}, "B2GP-PLYP-D3(BJ) against ωB97M-V": {"on_each_member's_sign": {"agree": 3, "disagree": 0}, "on_each_pair's_order": {"agree": 3, "disagree": 0}, "mean_difference": 0.08, "mean_absolute_difference_as_percent_of_the_mean_size": 3.4, "mean_absolute_difference_in_changes_between_members_as_percent_of_their_mean_size": 1.7}, "CCSD(T) against ωB97M-V": {"on_each_member's_sign": {"agree": 3, "disagree": 0}, "on_each_pair's_order": {"agree": 3, "disagree": 0}, "mean_difference": -0.0133, "mean_absolute_difference_as_percent_of_the_mean_size": 0.6, "mean_absolute_difference_in_changes_between_members_as_percent_of_their_mean_size": 1.7}}}]}